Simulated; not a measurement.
{"formula": "Zr6AgAu", "space_group": "Pm-3", "property": "plasma frequency and Fermi velocity", "method": {"name": "r²SCAN", "program": "The DFT code and BoltzTraP2 26.3.1", "known_error": "In our tests on 28 metals, its plasma frequencies missed the measured ones by 13% in the median and were mostly too high, most of all in the magnets Fe and FeSn, at 1.7 and 2.6 times the measured."}, "notes": ["BoltzTraP2 interpolated the bands from 88 irreducible k-points. The sums over the Fermi surface are at 300 K, without spin–orbit coupling. The plasma frequency is Drude's, unscreened. All electrons are taken to have one mean free path λ, which isn't calculated. Correlations that make electrons heavier are left out."], "structure": {"cell": {"a": 5.529}, "sites": [["Zr", "6f", 0.2518, 0, 0.5], ["Ag", "1a", 0, 0, 0], ["Au", "1b", 0.5, 0.5, 0.5]], "relaxed_in": "r²SCAN", "starting_structure": "a calculated one from the Alexandria database"}, "values": {"plasma_frequency_eV": 3.68, "rms_fermi_velocity_1e5_m_per_s": 3.07, "resistivity_times_mean_free_path_1e-16_ohm_m2": 12.6}, "ground_state": {"method": "r²SCAN", "program": "dft", "energy_above_hull_meV_per_atom": 34, "magnetic_order": "none"}, "notes_on_the_results": {"notes": ["On their own k-mesh, these sums have 1.17 states per eV and atom at the Fermi level."]}, "run_times": {"this_property": ["r²SCAN single point with band energies, 2 runs (8 atoms, 250 k-points): 12 s (bands at 35 k-points) and 21 s (bands at 88 k-points) on 4 vCPUs.", "r²SCAN single point with band energies (8 atoms, 250 k-points, bands at 320 k-points): 9 s on 16 vCPUs (AMD EPYC).", "BoltzTraP2, band interpolation and Boltzmann transport, 2 runs (8 atoms): 4 s (7 bands, 35 irreducible k-points) and 4 s (8 bands, 88 irreducible k-points) on 4 vCPUs (Intel Xeon).", "Together these used 5.1 vCPU-minutes."]}}